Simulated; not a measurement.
{"formula": "KHfON", "space_group": "Pca2_1", "property": "orbital make-up of the electronic states", "method": {"name": "r²SCAN, with Löwdin's projections of the states", "program": "our DFT code", "known_error": "In our tests on 61 crystals, our DFT code and VASP agreed within 0.05 eV on a centre and 1 point on a share nine times in ten, but another choice of orbitals often changes a share by 10 to 60% of itself, and typically moves a centre by 0.1 eV, or by 0.3 for an early metal's d and 0.7 for a metal's p."}, "notes": ["Our DFT code projects the states on free atoms' orbitals, made orthogonal by Löwdin's method, and our own script averages over energy, so counts and shares are approximate.", "A shell's centre is the mean energy of the middle 80% of its filled states, over all its element's atoms, and its marks are the means around their 10% and 90% points. Its count includes its share of the bonds, so a formally empty shell has one too.", "What a shell has below the lowest energy that is counted, as in the 2s bands of N, O and F, is left out, so its count can be short.", "Energies are from the valence-band top, and states are counted down to −12 eV, or −17 for K 3p. A shell may have gaps between its marks, so its centre is a mean and needn't be a level. Weight in a distant band can pull a mark far out, and the centre too.", "The shares of the highest filled and the lowest empty state are means over any states that are degenerate with them. Those within 0.3 eV can differ, since a flatter band nearby can outweigh that state.", "The rest of the states lies in shells that aren't named, such as most elements' outer s, or in no orbital, as between the atoms. At the lowest empty state it is so large that the named shells are a poor description. Most metals' empty p shells aren't projected on, so their neighbours' counts and shares take in part of that weight.", "These states are calculated without spin–orbit coupling, which would split Hf 5d.", "The remaining notes are on the crystal's structure and ground state.", "The gap in r²SCAN is typically 20 to 30% too narrow, by our tests."], "values": {"filled_shells": {"K 3p": {"electrons_per_atom": 6.0, "centre_eV": -12.26, "lower_mark_eV": -12.5, "upper_mark_eV": -12.1}, "Hf 5d": {"electrons_per_atom": 2.0, "centre_eV": -2.09, "lower_mark_eV": -2.9, "upper_mark_eV": -1.1}, "O 2p": {"electrons_per_atom": 5.0, "centre_eV": -1.39, "lower_mark_eV": -2.2, "upper_mark_eV": -0.5}, "N 2p": {"electrons_per_atom": 4.2, "centre_eV": -1.7, "lower_mark_eV": -2.9, "upper_mark_eV": -0.3}}, "shares_within_0.3_eV_of_the_valence_band_top_percent": {"N 2p": 62, "O 2p": 32, "Hf 5d": 3, "the rest": 4}, "shares_within_0.3_eV_of_the_conduction_band_bottom_percent": {"Hf 5d": 74, "N 2p": 4, "O 2p": 1, "the rest": 21}, "shares_of_the_highest_filled_state_percent": {"N 2p": 63, "O 2p": 32, "Hf 5d": 2, "the rest": 3}, "shares_of_the_lowest_empty_state_percent": {"the rest": 99}}, "structure": {"cell": {"a": 6.402, "b": 8.356, "c": 5.603}, "sites": [["K", "4a", 0.0733, 0.1286, 0], ["Hf", "4a", 0.087, 0.6032, 0.0301], ["O", "4a", 0.0067, 0.1826, 0.4839], ["N", "4a", 0.1188, 0.5638, 0.391]], "relaxed_in": "r²SCAN", "starting_structure": "a calculated one from the Open Quantum Materials Database"}, "ground_state": {"method": "r²SCAN", "program": "our DFT code", "energy_above_hull_meV_per_atom": 74, "magnetic_order": "none"}, "notes_on_the_results": {"notes": ["The highest energy at which K 3p holds most of the states is −12.05 eV, and the next band begins 2.20 eV above that."]}, "run_times": {"this_property": ["Our DFT code, r²SCAN single point with density of states (16 atoms, 60 k-points, 630-point k-mesh for the density of states): 67 s on 16 vCPUs (Intel Xeon)."]}}